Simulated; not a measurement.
{"formula": "MgCd7Te8", "space_group": "F-43m", "property": "surface energy and band edges", "of": {"face": "(1 1 0)", "terminations": ["MgCd3Te4, with Cd4Te4 at 2.30 Å beneath it as cut", "Cd4Te4, with MgCd3Te4 at 2.30 Å beneath it as cut"]}, "method": {"name": "r²SCAN+rVV10 on a slab, with HSE06 for the band edges that are marked so", "program": "dft", "known_error": "In our tests on ten faces, ionisation energies were on average 0.4 eV off in HSE06 and 0.8 in r²SCAN, and up to 1.1 and 1.7 too low (MgO), and seven faces' affinities 0.3 and 0.4 eV off on average, and up to 0.9 and 1.2; the surface energy is untested."}, "notes": ["The cut breaks 5.8 Cd–Te (2.82 Å) and 0.8 Mg–Te (2.79 Å) bonds per nm², for the two new faces together.", "The slab's two sides differ, so its energy and stress are their means, and any pair of numbers is in the order of the terminations.", "The slab is bare and stoichiometric. A learned potential (PET-OMat) chose its cut and starting positions, from which r²SCAN+rVV10 relaxed it, with its middle held. A reconstruction may have been missed.", "The remaining notes are on the crystal's structure and ground state.", "The gap in r²SCAN+rVV10 is typically 20 to 30% too narrow, by our tests.", "With spin–orbit coupling a gap in r²SCAN+rVV10 is usually too narrow, so it needn't be nearer the real one than the gap without."], "caution": "The crystal's structure or ground state is in some doubt; see the notes after the results.", "values": {"mean_surface_energy_J_per_m2": 0.39, "ionisation_energy_eV": [5.59, 5.63], "electron_affinity_eV": [4.22, 4.26], "ionisation_energy_hse06_eV": [5.82, 5.85], "electron_affinity_hse06_eV": [4.06, 4.09], "mean_tensile_surface_stress_averaged_over_directions_N_per_m": 0.3, "outer_atoms_move_out_from_slab_middle_A": [{"Te": 0.23, "Cd": -0.59, "Mg": -0.57}, {"Te": 0.22, "Cd": -0.6}]}, "structure": {"cell": {"a": 13.013}, "sites": [["Mg", "4a", 0, 0, 0], ["Cd", "4b", 0.5, 0.5, 0.5], ["Cd", "24g", 0.0007, 0.25, 0.25], ["Te", "16e", 0.1236, 0.1236, 0.1236], ["Te", "16e", 0.625, 0.625, 0.625]], "relaxed_in": "r²SCAN+rVV10", "starting_structure": "an ordered model of a disordered alloy, made by putting other elements into a structure from the Materials Project or the Crystallography Open Database and relaxing it with the learned potential PET-OMat", "slab": {"atoms": 80, "thickness_A": 23.0, "surface_cell": {"a": 9.2, "b": 13.01, "gamma": 90.0}}}, "ground_state": {"method": "r²SCAN+rVV10", "program": "dft", "energy_above_hull_meV_per_atom": 1, "magnetic_order": "none"}, "notes_on_the_results": {"notes": ["The values leave out spin–orbit coupling, which takes the crystal's gap from 1.37 to 1.11 eV, and can move both band edges.", "Another cut of this face gives 0.47 J/m².", "The remaining notes are on the crystal's structure and ground state.", "The ground state's band edges weren't searched for again with spin–orbit coupling, so its gap with that may be too wide."]}, "run_times": {"this_property": ["The learned potential PET-OMat, first guess at the structure, which DFT may not use (16 atoms): 8 s on 4 vCPUs (Intel Xeon).", "The learned potential PET-OMat, screening and relaxations of candidate slabs, 4 runs (at most 128 atoms): from 54 s (1 face) to 3.6 min (7 faces) on 16 vCPUs, summing to 7.0 min.", "r²SCAN+rVV10 single point, 26 runs: from 15 s (32 atoms, 9 k-points, cell with vacuum) to 11 min (96 atoms, 20 k-points, cell with vacuum) on 16 vCPUs, summing to 67 min.", "r²SCAN+rVV10 single point, 4 runs: from 26 s (16 atoms, 36 k-points) to 63 s (16 atoms, 72 k-points) on 4 vCPUs (AMD EPYC), summing to 2.6 min.", "r²SCAN+rVV10 relaxation in a fixed cell, 10 runs (4 k-points, cell with vacuum): from 45 s (48 atoms, 4 steps) to 6.0 min (96 atoms, 7 steps) on 16 vCPUs, summing to 25 min.", "r²SCAN+rVV10 single point with band energies, 5 runs (cell with vacuum): from 48 s (48 atoms, 9 k-points, bands at 8 k-points) to 11 min (96 atoms, 6 k-points, bands at 14 k-points) on 16 vCPUs, summing to 30 min.", "r²SCAN+rVV10 single point with band energies, 2 runs (16 atoms, bands at 1 k-point): 10 s (16 k-points) and 14 s (3×3×3 k-mesh) on 4 vCPUs (AMD EPYC).", "HSE06 single point (16 atoms, 3×3×3 k-mesh): 21 s on 16 vCPUs (AMD EPYC).", "HSE06 single point, 3 runs (cell with vacuum): from 15 min (32 atoms, 4 k-points) to 43 min (48 atoms, 2 k-points) on 16 vCPUs (AMD EPYC), summing to 85 min.", "HSE06 single point (64 atoms, 4 k-points, cell with vacuum): 4.8 h on 32 vCPUs (Intel Xeon).", "HSE06 single point, out of memory (64 atoms, 4 k-points, cell with vacuum): 19 s on 16 vCPUs (AMD EPYC).", "Together these used 213 vCPU-hours.", "These runs were for 8 cuts of its faces together."]}}